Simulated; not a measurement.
{"series": "Capture at the levels of N_i in bixbyite In₂O₃", "what_changes": "the charge", "about": "These values are gathered from the members' own records, and the series may have further members that aren't given here. A pair of members is compared in the methods that have both. The methods disagree on it if two put it in opposite orders, each by more than any stated margin, and it's otherwise too close to tell if one is within that margin. Signs are counted likewise. A percentage is null where the mean size is within the margin. Agreement between methods doesn't show that they're right.", "quantities": [{"quantity": "the level above the valence band, in eV", "methods_and_checks": ["DFT, in supercells of 120 to 224 sites, with the screened hybrid HSE06, r²SCAN with 1/ε∞ of exact exchange (DD-r²SCAN), the middle-range hybrid HISS and plain r²SCAN. Each has its own band edges and its own curves, along the line between the two charges' minima. A small v is a vacancy. HSE06's levels passed their lab check, missing 55 measured ones, mostly in Si, Ge and GaN, by 0.13 eV on average (10% of the gap), while HISS's and r²SCAN's failed it. HSE06's differences within a host missed by 0.14 eV, nearly their own mean size, its only three in oxides were about 0.4 eV too shallow, and no gate oxide or silicon nitride was checked."], "members": [{"member": "(+3/+2)", "note": "Its own record has further notes.", "DD-r²SCAN": 1.28, "HISS": 1.33}, {"member": "(+2/+1)", "note": "Its own record has further notes.", "HSE06": 2.11, "DD-r²SCAN": 2.38, "HISS": 2.61, "r²SCAN": 1.12}, {"member": "(+1/0)", "HSE06": 2.21, "DD-r²SCAN": 2.75, "HISS": 2.72, "r²SCAN": 1.53}]}, {"quantity": "the mean of the two charges' relaxation energies, in eV", "methods_and_checks": ["DFT, in supercells of 120 to 224 sites, with the screened hybrid HSE06, r²SCAN with 1/ε∞ of exact exchange (DD-r²SCAN), the middle-range hybrid HISS and plain r²SCAN. Each has its own band edges and its own curves, along the line between the two charges' minima. A small v is a vacancy. These missed their lab check: 20 in HSE06, mostly in GaN, were too large by 0.17 eV on average (53% of their mean), as an offset and not a factor, though changes within a host were good to 28%."], "members": [{"member": "(+3/+2)", "note": "Its own record has further notes. HSE06's rests on an extended curve.", "HSE06": 1.48, "DD-r²SCAN": 1.52, "HISS": 1.6}, {"member": "(+2/+1)", "note": "Its own record has further notes. HSE06's, DD-r²SCAN's, HISS's and r²SCAN's rest on an extended curve."}, {"member": "(+1/0)", "note": "HSE06's, DD-r²SCAN's and r²SCAN's rest on an extended curve.", "HSE06": 1.2, "DD-r²SCAN": 1.29, "HISS": 1.36, "r²SCAN": 1.03}]}, {"quantity": "the classical barrier to capturing an electron, in eV, where the level is in the gap and the curves give one under 2.5", "methods_and_checks": ["DFT, in supercells of 120 to 224 sites, with the screened hybrid HSE06, r²SCAN with 1/ε∞ of exact exchange (DD-r²SCAN), the middle-range hybrid HISS and plain r²SCAN. Each has its own band edges and its own curves, along the line between the two charges' minima. A small v is a vacancy. These missed their lab check: half of 16 in HSE06 were 0.12 to 2.3 eV where the measured activation energy is under 0.09, so a high one doesn't show that the real capture is slow."], "members": [{"member": "(+3/+2)", "note": "Its own record has further notes. HSE06's rests on an extended curve.", "HSE06": 0.0}, {"member": "(+2/+1)", "note": "Its own record has further notes. HSE06's is not found, as too few points count. DD-r²SCAN's and HISS's rest on an extended curve."}, {"member": "(+1/0)", "note": "r²SCAN's rests on an extended curve.", "DD-r²SCAN": 0.06, "HISS": 0.06}]}, {"quantity": "the classical barrier to capturing a hole, in eV, where the level is in the gap and the curves give one under 2.5", "methods_and_checks": ["DFT, in supercells of 120 to 224 sites, with the screened hybrid HSE06, r²SCAN with 1/ε∞ of exact exchange (DD-r²SCAN), the middle-range hybrid HISS and plain r²SCAN. Each has its own band edges and its own curves, along the line between the two charges' minima. A small v is a vacancy. These missed their lab check: half of 16 in HSE06 were 0.12 to 2.3 eV where the measured activation energy is under 0.09, so a high one doesn't show that the real capture is slow."], "members": [{"member": "(+3/+2)", "note": "Its own record has further notes.", "HSE06": 0.04, "DD-r²SCAN": 0.01, "HISS": 0.01}, {"member": "(+2/+1)", "note": "Its own record has further notes. HSE06's, DD-r²SCAN's, HISS's and r²SCAN's rest on an extended curve."}, {"member": "(+1/0)"}]}]}